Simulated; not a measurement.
{"formula": "Ba8PtS3I4", "space_group": "R-3m", "property": "relaxed structure and formation energy", "method": {"name": "r²SCAN+rVV10", "program": "our DFT code", "known_error": "On compounds with a large volume per atom in our tests, it missed measured formation enthalpies by 0.06 eV per atom and volumes by 1.7% on average. Its competing phases and elements may have used any of our builds. Put on one zero, their energies agreed within 0.13 meV per atom in nine of ten, but about one magnetic run in fifty ended in another state."}, "notes": ["A learned potential took the relaxation's first steps, and DFT finished it. No distortion of lower symmetry was looked for, except any that an order of spins or orbitals brings, so the crystal may be unstable against one.", "In our tests the cohesive energies of 22 transition metals missed by 0.4 eV per atom on average, and a compound carries its elements' errors in proportion.", "The states at the Fermi level are averaged over about 0.1 eV.", "A label such as Ba1 counts that element's sites, in the structure's order.", "Our list of phases has no other structure of this formula, so none was compared."], "structure": {"cell": {"a": 9.256, "c": 24.388}, "sites": [["Ba", "6c", 0, 0, 0.2647], ["Ba", "18h", 0.164, 0.836, 0.0682], ["Pt", "3a", 0, 0, 0], ["S", "9e", 0.5, 0, 0], ["I", "3b", 0, 0, 0.5], ["I", "9d", 0.5, 0, 0.5]], "relaxed_in": "r²SCAN+rVV10", "before_relaxation": {"source": "a calculated one from the Alexandria database", "space_group": "R-3m", "cell": {"a": 9.369, "c": 24.819}, "sites": [["Ba", "6c", 0, 0, 0.2656], ["Ba", "18h", 0.165, 0.835, 0.0676], ["Pt", "3a", 0, 0, 0], ["S", "9e", 0.5, 0, 0], ["I", "3b", 0, 0, 0.5], ["I", "9d", 0.5, 0, 0.5]]}}, "values": {"formation_energy_eV_per_atom": -1.847, "energy_above_hull_meV_per_atom": 17, "cohesive_energy_eV_per_atom": 4.28, "band_gap_eV": 0.0, "states_at_fermi_level_per_eV_per_atom": 0.45, "unenhanced_sommerfeld_coefficient_mJ_per_K2_per_mol_of_atoms": 1.07, "density_g_per_cm3": 5.22, "volume_Å3_per_atom": 37.69, "magnetic_order": "antiferromagnetic", "kind_of_order_is_decided_in_this_method": true, "net_moment_μB_per_formula_unit": 0.0, "formation_energy_with_spin_orbit_eV_per_atom": -1.835, "band_gap_with_spin_orbit_eV": 0.0, "states_at_fermi_level_with_spin_orbit_per_eV_per_atom": 0.46, "dimensions_of_bonding": 3, "is_polar": false, "nearest_neighbours_Å": {"Ba–Pt": 3.11, "Ba–S": 3.15, "Ba–I": 3.58}, "neighbours": {"Ba1": "3 S at 3.15 Å and 3 I at 3.59 Å [BaS₃I₃ octahedron, angles 80 to 94°]", "Ba2": "1 Pt at 3.11 Å, 2 S at 3.17 Å and 3 I (2 at 3.58 and 1 at 3.62 Å)", "Pt": "6 Ba at 3.11 Å [octahedron, angles 86 to 94°]", "S": "6 Ba (2 at 3.15 and 4 at 3.17 Å)", "I1": "6 Ba at 3.62 Å", "I2": "6 Ba (4 at 3.58 and 2 at 3.59 Å)"}, "lowest_mixture_of_other_formulas": [{"formula": "Ba2SI", "space_group": "R-3m", "share_of_atoms": 0.75, "formation_energy_eV_per_atom": -2.049, "structure_is_from": "Alexandria"}, {"formula": "Ba2PtI", "space_group": "R-3m", "share_of_atoms": 0.25, "formation_energy_eV_per_atom": -1.31, "structure_is_from": "OQMD"}], "energy_above_that_mixture_meV_per_atom": 17}, "notes_on_the_results": {"notes": ["The values with spin–orbit coupling rest on a further run, with no atom moved and the spins started along c. All the others leave it out. In our tests on six compounds, our DFT code and VASP differed by 0.01 eV per atom on average in the coupling's effect on the formation energy. The coupling's change in the states at the Fermi level is only rough, above all near a band's edge, since its tetrahedra aren't corrected for the bands' curvature.", "The hull is built from a list of measured and predicted phases of these elements, in the same method. Most of those were relaxed by a learned potential and then loosely by DFT, which in a few left the potential's cell as it was. Unlike the crystal, the competing phases and elements weren't searched for opposed orders of spins that no one atom holds, which could lower some of them.", "Through its 3 S and 3 I, Ba1 shares edges with 12 Ba, and corners with 6 Ba (Ba–S/I–Ba 180°). Through its 2 S and 3 I, Ba2 shares edges with 8 Ba, and corners with 9 Ba (Ba–S/I–Ba 79 to 180°). That count leaves out Pt.", "The formation energy is relative to bcc Ba, fcc Pt, orthorhombic S₈ and solid I₂.", "Each spin is spread over several atoms or lies between them. The spin density's absolute value adds up to 2.71 μB per formula unit, and the moments within atomic spheres, without their signs, to 0.59. The state that counts as parallel spins has a net moment of 2.44 μB per formula unit. DFT often gives a metal weak moments that the real one lacks, so this one's may not be real."]}, "run_times": {"relaxation_and_ground_state": ["The learned potential PET-MAD, first guess at the structure, which DFT may not use (16 atoms): 16 s on 4 vCPUs (AMD EPYC).", "Our DFT code, r²SCAN+rVV10 single point, 2 runs (16 atoms): 19 s (4×4×4 k-mesh, light settings) and 32 s (16 k-points, spin-polarised) on 4 vCPUs (Intel Xeon).", "Our DFT code, r²SCAN+rVV10 single point, 7 runs (spin-polarised, light settings): from 12 s to 52 s (both of those: 32 atoms, 32 k-points) on 16 vCPUs, summing to 2.8 min.", "Our DFT code, r²SCAN+rVV10 relaxation, 4 runs (16 atoms): from 21 s (4×4×4 k-mesh, 5 steps) to 37 s (432 k-points, spin-polarised, 2 steps) on 16 vCPUs, summing to 2.1 min.", "Our DFT code, r²SCAN+rVV10 single point, 16 runs (spin-polarised): from 33 s to 5.4 min (both of those: 32 atoms, 16 k-points, light settings) on 4 vCPUs (Intel Xeon), summing to 27 min.", "Our DFT code, r²SCAN+rVV10 single point, 4 runs (32 atoms, 100 k-points, spin-polarised): 80 s to 2.6 min each on 16 vCPUs (Intel Xeon), summing to 8.0 min.", "Our DFT code, r²SCAN+rVV10 relaxation (32 atoms, 81 k-points, spin-polarised, 2 steps): 22 s on 16 vCPUs (Intel Xeon).", "Our DFT code, r²SCAN+rVV10 single point with band energies (32 atoms, 81 k-points, bands at 39 k-points, spin-polarised): 72 s on 16 vCPUs (Intel Xeon).", "Our DFT code, r²SCAN+rVV10 single point with density of states (32 atoms, 25 k-points, 200-point k-mesh for the density of states, spin-polarised): 33 s on 16 vCPUs (Intel Xeon).", "Our DFT code, r²SCAN+rVV10+SOC single point with density of states (32 atoms, 25 k-points, 200-point k-mesh for the density of states): 37 min on 16 vCPUs (Intel Xeon).", "Together these used 16 vCPU-hours."]}}